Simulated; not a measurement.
{"formula": "La2Rh6P", "space_group": "Fm-3m", "property": "optical response and colour of a metal", "method": {"name": "r²SCAN", "program": "dft", "known_error": "In our tests on 21 metals, its reflectance near 633 nm missed the measured one by 4 percentage points in the median, but by 19 to 28 in copper, TiN and AuAl₂, and in an earlier test by 38 in VN."}, "notes": ["The spectrum is that of independent particles, without local fields or spin–orbit coupling. The free electrons' damping isn't calculated, but taken as 0.1 eV. The transitions between bands are smeared by 0.1 eV, and their lifetimes, which would smooth peaks and dips, are left out.", "A reflectance is a flat surface's at normal incidence, and the colour is that of its mirror reflection in daylight. They and ε are means over polarisations. The film is free-standing and has that mean ε, and the sunlight is AM1.5G. The sphere is far smaller than the wavelength, and a value for a range is a mean over photon energy. The dip is the lowest clear local minimum from 390 to 750 nm, and its place is only rough.", "These are the figures of the magnetic order that is given, and can change much with that order. The plasma energy and colour can be far off if the moments are false. r²SCAN misplaces the f levels of La, so the transitions from or to them are unreliable.", "The lowest plasmon is taken as the first energy at which ε₁ rises through zero with an ε₂ under 2, or under 5 if that zero is sharp. The strongest peak of energy loss can lie far higher. Over 8 eV ε₁ often grazes zero, so the plasmon can be many eV wide, and another zero could have counted. Its energy hasn't been tested against measurement."], "caution": "The crystal's structure or ground state is in some doubt; see the notes after the results.", "structure": {"cell": {"a": 8.53}, "sites": [["La", "8c", 0.25, 0.25, 0.25], ["Rh", "24e", 0.2662, 0, 0], ["P", "4a", 0, 0, 0]], "relaxed_in": "r²SCAN", "starting_structure": "a calculated one from the Alexandria database"}, "values": {"unscreened_plasma_energy_of_free_electrons_eV": 4.28, "lowest_plasmon_eV": 11.71, "interband_onset_eV": null, "reflectance_percent": {"450 nm": 43, "550 nm": 45, "633 nm": 54, "650 nm": 54}, "permittivity_at_633_nm": {"ε1": -0.1, "ε2": 20}, "dip_in_reflectance": {"wavelength_nm": 520, "reflectance_percent": 38}, "interband_ε2": {"0.5 eV": 48, "0.75 eV": 32, "1 eV": 17, "1.25 eV": 15, "1.5 eV": 27, "2 eV": 19, "3 eV": 17, "5 eV": 12}, "plasmonic_quality_−ε1/ε2_at_633_nm": 0.0, "colour_CIELAB": {"L*": 74, "a*": 10, "b*": 4, "C*": 10}, "sunlight_absorbed_by_an_opaque_piece_percent": 46, "daylight_through_a_10_nm_film_percent": 32, "absorption_of_a_small_sphere_in_water_um2_per_um3": {"400 to 700 nm": 14, "700 to 1350 nm": 5.9}, "mean_interband_ε2_from_800_to_2500_nm": 25}, "ground_state": {"method": "r²SCAN", "program": "dft", "energy_above_hull_meV_per_atom": 0, "magnetic_order": "ferromagnetic", "kind_of_order_is_decided_in_this_method": false}, "notes_on_the_results": {"notes": ["The mean ε₁ first rises through zero at 1.14 eV, but with an ε₂ of 14 that is too damped to count as a plasmon. The lowest zero that is sharp, or has little loss, is the plasmon at 11.71 eV.", "Up to 8 eV, the mean ε₂ of the transitions between bands has local peaks of 27 at 1.6 eV, 17 at 3.1 eV and 16 at 4.2 eV. It is already over 1 at 0.3 eV, the lowest energy that is looked at, so no onset is given. A clear window, in which it stays under 1 just above the plasmon, is looked for only where the plasmon lies under 5 eV.", "Between 0.5 and 5 eV, a small sphere of it in water absorbs with its most prominent peak at 2.28 eV, where its cross-section for each volume is 19 μm² per μm³ and ε is 0.82 + 11i. By 5 eV that cross-section has risen further, to 45. The sphere's plasmon needs ε₁ near −3.5 and a small ε₂.", "The remaining notes are on the crystal's structure and ground state.", "The magnetic order is undecided, since the lowest states are too close to rank with confidence. DFT often gives a metal weak moments that the real one lacks, so this one's may not be real."]}, "run_times": {"this_property": ["r²SCAN single point with independent-particle optics (9 atoms, 8×8×8 k-mesh, 167 bands, k·p interpolation between the k-points, spin-polarised): 2.1 min on 4 vCPUs (AMD EPYC)."]}}